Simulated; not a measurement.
{"material": "ZrO2 with Sr on 3.12% of the cation sites and compensating vacancies on 1.56% of the O sites, as a (001) film at +1% biaxial strain", "series": ["Fluorite oxides with 1 Sr on cation sites and 1 anion vacancy, in a cell of 32 formula units, as a (001) film at +1% strain: the host changes", "ZrO2 with 1 Sr on cation sites and 1 anion vacancy, in a cell of 32 formula units, as a (001) film: the strain changes", "ZrO2 with 1 X on cation sites and 1 anion vacancy, in a cell of 32 formula units, as a (001) film at +1% strain: the element X changes"], "method": "Plane-wave PAW DFT in our DFT code, with static nuclei, in a neutral periodic cell of 32 formula units, Zr31SrO63. Structures were searched with the learned potential PET-MAD, which also proposed the steps, and relaxed on r²SCAN+rVV10's forces at the k-point (¼, ¼, ¼). Values in r²SCAN, PBEsol and LDA are each relaxed again in that functional, on its own lattice, and HSE06's are single points on the r²SCAN+rVV10 structures. Energies, gaps and charges are taken on four k-points that include Γ, after a search for lower electronic states, which also tries spin in the main method, and in the others if the gap is narrow. A gap is between the last filled and the first empty level there, a defect's included. The smooth cutoff is centred at 570 eV, or 510 eV in HSE06. The film is a bulk cell with no surfaces, whose plane is held at this strain from the same composition's stress-free polar phase (positive is tensile). It can stretch and shear out of that plane. The polar phase's long axis is a, its polar and spacer layers alternate along b, and its polar axis is c. Space groups are those of the pure oxides. Each phase was tested for a plateau by relaxing its atoms further, towards 0.001 eV/Å, and then its cell if they moved, and any fall of over 0.5 meV per formula unit was kept. The cations are in one fixed quasi-random arrangement. Coordinations are Hoppe's effective ones, with their weighted bond lengths. PET-MAD tried each compensating vacancy or guest anion on each site in turn, separately in each stress-free phase. The search for the tetragonal phase leans against forms in which Hf and Zr lose their eighth bond, and of two searches for a sevenfold phase, one that keeps it whole is preferred to one that half collapses. Each rival phase is clamped to the same plane, in the lowest of the orientations that fit it best. The polar phase has the film's named orientation, and is listed again in its own lowest one, which is the fair match for its rivals. Lattices are in the first one's axes. The orientations that are tried follow the pure phase's shape and symmetry, so with dopants or vacancies an untried one can lie lower. The other methods keep the main one's orientations, which needn't be their lowest, as the functionals differ in how far they favour a denser one. A phase that wasn't found may last in an orientation that fits less well. Two cells' levels are lined up by the mean electrostatic potential at their O atoms. There is no vibrational, surface or interface energy.", "known_errors": ["The checks against measurements give mean differences, for r²SCAN+rVV10 unless another method is named. Our marks were set beforehand. A value's is in brackets, and changes between compositions or stresses have to be within 50% of their size, with 80% going the right way.", "The polar phase's lattice constants, against measured ones of HfO2 with Ce, Y or Zr and of ZrO2: 0.6% off on 16 values (mark 1%). This met our marks.", "The HSE06 gap, against a film of Hf0.5Zr0.5O2: 6% too high on 1 value (mark 10%). This met our marks.", "The tetragonal phase's energy over the monoclinic's at 0 K, against the heats of that change in hot HfO2 and ZrO2: 28% too high on 2 values (mark 30%); the change is 98% off. This missed our marks.", "Whether the dopants with which one lab found a high remanent polarisation (Y, La, Sr, Ba, Nd, Sm and Er) favour polar over monoclinic HfO2, at 6.25%, more than those with a low one (Al, Ga, In, Mg, Co and Ni): 42 of 42 pairs go the right way. This met our marks. The order within either group wasn't tested.", "Which way HfO2's phases move with more Y, Sr, Ba, Mg or Ce, against experiment: 5 of 6 go the right way. This met our marks. The wrong one is Mg's.", "Other dopants weren't checked, nor the effects of vacancies or strain.", "VASP's r²SCAN+rVV10 differs by 6% on 23 energies (of 36 meV per formula unit on average).", "In undoped crystals, on 33 energies (of 47 meV per formula unit on average), the differences from the RPA are 6% for r²SCAN+rVV10, 33% for r²SCAN, 13% for PBEsol, 35% for LDA and 50% for HSE06.", "A doped cell's stress-free phases are searched twice, the second time harder. So a lower form may remain.", "Another quasi-random arrangement of the dopants changed 84 energies between phases by 24% on average, and 28 meV per formula unit at most."], "doubts": ["Some of these results are doubtful; see the notes after them."], "energy_over_the_polar_phase_meV_per_formula_unit": {"monoclinic (P2₁/c)": {"r²SCAN+rVV10": -22.5, "r²SCAN": -34.6, "PBEsol": -39.7, "LDA": -29.0, "HSE06": -45.3, "methods_agree_on_the_sign": "yes"}, "antipolar orthorhombic (Pbca)": {"r²SCAN+rVV10": -17.5, "r²SCAN": -13.4, "PBEsol": -14.7, "LDA": -17.1, "HSE06": -10.9, "methods_agree_on_the_sign": "yes"}, "tetragonal (P4₂/nmc)": {"r²SCAN+rVV10": 26.3, "PBEsol": 24.9, "LDA": 22.4, "HSE06": 24.2, "methods_agree_on_the_sign": "yes among these, but there is no value in r²SCAN"}, "best-oriented polar": {"r²SCAN+rVV10": -5.4, "r²SCAN": -5.3, "PBEsol": -5.0, "LDA": -5.0, "HSE06": -5.7, "methods_agree_on_the_sign": "yes"}}, "lowest_of_these": {"r²SCAN+rVV10": "monoclinic", "r²SCAN": "monoclinic", "PBEsol": "monoclinic", "LDA": "monoclinic", "HSE06": "monoclinic"}, "changes": {"from": "ZrO2 with Sr on 3.12% of the cation sites and compensating vacancies on 1.56% of the O sites, as a (001) film at 0% biaxial strain", "the monoclinic (P2₁/c) phase's energy over that of the polar phase in the film's named orientation, in meV per formula unit": {"r²SCAN+rVV10": -4.3, "r²SCAN": -3.3, "PBEsol": -5.2, "LDA": -6.6, "HSE06": -4.1, "methods_agree_on_the_sign": "yes"}, "the antipolar orthorhombic (Pbca) phase's energy over that of the polar phase in the film's named orientation, in meV per formula unit": {"r²SCAN+rVV10": -5.5, "r²SCAN": -4.6, "PBEsol": -5.2, "LDA": -6.0, "HSE06": -4.6, "methods_agree_on_the_sign": "yes"}, "the tetragonal (P4₂/nmc) phase's energy over that of the polar phase in the film's named orientation, in meV per formula unit": {"r²SCAN+rVV10": 0.8, "PBEsol": 2.0, "LDA": 7.5, "HSE06": -4.6, "methods_agree_on_the_sign": "no among these, but there is no value in r²SCAN", "note": "The other case's record lists a doubt on this."}, "the best-oriented polar phase's energy over that of the polar phase in the film's named orientation, in meV per formula unit": {"r²SCAN+rVV10": -5.4, "r²SCAN": -5.3, "PBEsol": -5.0, "LDA": -5.0, "HSE06": -5.7, "methods_agree_on_the_sign": "yes"}, "the polar phase's gap, in eV": {"r²SCAN+rVV10": -0.04, "r²SCAN": -0.03, "PBEsol": -0.03, "LDA": -0.04, "HSE06": -0.05, "methods_agree_on_the_sign": "too close to tell"}, "the polar phase's last filled and first empty levels, in eV": {"HSE06": [-0.01, -0.05]}}, "phases": {"polar orthorhombic (Pca2₁)": {"search": "PET-MAD relaxed 17 starts, of which 17 kept this phase, and r²SCAN+rVV10 refined 1.", "r²SCAN+rVV10": {"a_b_c_A": [5.334, 5.117, 5.075], "volume_per_cation_site_A3": 34.63, "by_element": {"Sr": {"coordination": 6.3, "bond_A": 2.453, "bader_charge_e": 1.59}, "Zr": {"coordination": 6.6, "bond_A": 2.149, "bader_charge_e": 2.69}, "O": {"coordination": 3.3, "bond_A": 2.151, "bader_charge_e": -1.35}}, "mean_anion_shifts_from_fluorite_A": {"tetragonal_along_a": 0.361, "polar_along_c": 0.27, "antipolar_along_c": 0.267}, "mean_stress_in_the_plane_GPa": 4.0, "rms_shift_from_the_pure_phase_A": 0.1}, "r²SCAN": {"a_b_c_A": [5.35, 5.128, 5.091]}, "PBEsol": {"a_b_c_A": [5.319, 5.106, 5.062]}, "LDA": {"a_b_c_A": [5.275, 5.071, 5.019]}, "gap_eV": {"r²SCAN+rVV10": 3.92, "r²SCAN": 3.97, "PBEsol": 3.49, "LDA": 3.45, "HSE06": 5.02}, "lowest_sites_found": [{"what": "anion vacancy", "bonded_sites": ["Sr", "Zr", "Zr"], "nearest_dopant_A": 2.1}]}, "monoclinic (P2₁/c)": {"search": "PET-MAD relaxed 20 starts, of which 20 kept this phase, and r²SCAN+rVV10 refined 4.", "r²SCAN+rVV10": {"a_b_c_A": [5.334, 5.117, 5.253], "angles_deg": [98.8, 90.0, 90.0], "volume_per_cation_site_A3": 35.42, "by_element": {"Sr": {"coordination": 5.8, "bond_A": 2.408, "bader_charge_e": 1.59}, "Zr": {"coordination": 6.6, "bond_A": 2.146, "bader_charge_e": 2.68}, "O": {"coordination": 3.4, "bond_A": 2.149, "bader_charge_e": -1.34}}, "mean_stress_in_the_plane_GPa": 3.0}, "r²SCAN": {"a_b_c_A": [5.35, 5.128, 5.288], "angles_deg": [99.0, 90.0, 90.0]}, "PBEsol": {"a_b_c_A": [5.319, 5.106, 5.261], "angles_deg": [99.2, 90.0, 90.0]}, "LDA": {"a_b_c_A": [5.275, 5.071, 5.21], "angles_deg": [99.1, 90.0, 90.0]}, "gap_eV": {"r²SCAN+rVV10": 4.14, "r²SCAN": 4.17, "PBEsol": 3.64, "LDA": 3.62, "HSE06": 5.22}, "last_filled_and_first_empty_levels'_shifts_from_the_polar_phase_eV": {"HSE06": [-0.05, 0.15]}, "lowest_sites_found": [{"what": "anion vacancy", "bonded_sites": ["Sr", "Zr", "Zr"], "nearest_dopant_A": 2.1}]}, "antipolar orthorhombic (Pbca)": {"search": "PET-MAD relaxed 18 starts, of which 18 kept this phase, and r²SCAN+rVV10 refined 2.", "r²SCAN+rVV10": {"a_b_c_A": [5.334, 5.117, 5.008], "angles_deg": [89.8, 89.8, 90.0], "volume_per_cation_site_A3": 34.17, "by_element": {"Sr": {"coordination": 6.3, "bond_A": 2.463, "bader_charge_e": 1.6}, "Zr": {"coordination": 6.7, "bond_A": 2.15, "bader_charge_e": 2.69}, "O": {"coordination": 3.4, "bond_A": 2.149, "bader_charge_e": -1.35}}, "mean_stress_in_the_plane_GPa": 2.4}, "r²SCAN": {"a_b_c_A": [5.35, 5.128, 5.024], "angles_deg": [89.9, 89.8, 90.0]}, "PBEsol": {"a_b_c_A": [5.319, 5.106, 4.998], "angles_deg": [89.9, 89.8, 90.0]}, "LDA": {"a_b_c_A": [5.275, 5.071, 4.961], "angles_deg": [89.8, 89.8, 90.0]}, "gap_eV": {"r²SCAN+rVV10": 4.27, "r²SCAN": 4.25, "PBEsol": 3.73, "LDA": 3.74, "HSE06": 5.37}, "last_filled_and_first_empty_levels'_shifts_from_the_polar_phase_eV": {"HSE06": [-0.11, 0.24]}, "lowest_sites_found": [{"what": "anion vacancy", "bonded_sites": ["Sr", "Zr", "Zr"], "nearest_dopant_A": 2.0}]}, "tetragonal (P4₂/nmc)": {"search": "PET-MAD relaxed 25 starts, of which 24 kept this phase, and r²SCAN+rVV10 refined 2.", "r²SCAN+rVV10": {"a_b_c_A": [5.334, 5.117, 5.083], "angles_deg": [89.4, 89.1, 90.0], "volume_per_cation_site_A3": 34.68, "by_element": {"Sr": {"coordination": 6.7, "bond_A": 2.468, "bader_charge_e": 1.6}, "Zr": {"coordination": 6.2, "bond_A": 2.138, "bader_charge_e": 2.69}, "O": {"coordination": 3.1, "bond_A": 2.142, "bader_charge_e": -1.35}}, "mean_stress_in_the_plane_GPa": 3.5, "rms_shift_from_the_pure_phase_A": 0.23, "share_of_Hf_and_Zr_with_eight_bonds_of_those_that_vacancies_allow": 0.63}, "PBEsol": {"a_b_c_A": [5.319, 5.106, 5.073], "angles_deg": [89.5, 88.8, 90.0]}, "LDA": {"a_b_c_A": [5.275, 5.071, 5.025], "angles_deg": [89.4, 89.8, 90.0]}, "gap_eV": {"r²SCAN+rVV10": 4.46, "PBEsol": 4.01, "LDA": 3.97, "HSE06": 5.58}, "last_filled_and_first_empty_levels'_shifts_from_the_polar_phase_eV": {"HSE06": [-0.1, 0.46]}, "lowest_sites_found": [{"what": "anion vacancy", "bonded_sites": ["Sr", "Zr", "Zr", "Zr"], "nearest_dopant_A": 2.1}]}, "best-oriented polar": {"search": "PET-MAD relaxed 18 starts, of which 18 kept this phase, and r²SCAN+rVV10 refined 2.", "r²SCAN+rVV10": {"a_b_c_A": [5.334, 5.117, 5.044], "volume_per_cation_site_A3": 34.41, "by_element": {"Sr": {"coordination": 6.3, "bond_A": 2.448, "bader_charge_e": 1.59}, "Zr": {"coordination": 6.6, "bond_A": 2.146, "bader_charge_e": 2.69}, "O": {"coordination": 3.3, "bond_A": 2.147, "bader_charge_e": -1.35}}, "mean_stress_in_the_plane_GPa": 2.1}, "r²SCAN": {"a_b_c_A": [5.35, 5.128, 5.057]}, "PBEsol": {"a_b_c_A": [5.319, 5.106, 5.032]}, "LDA": {"a_b_c_A": [5.275, 5.071, 4.994]}, "gap_eV": {"r²SCAN+rVV10": 3.97, "r²SCAN": 4.01, "PBEsol": 3.53, "LDA": 3.5, "HSE06": 5.08}, "last_filled_and_first_empty_levels'_shifts_from_the_polar_phase_eV": {"HSE06": [-0.01, 0.04]}}, "non-polar orthorhombic (Pbcn)": {"not_found": "It wasn't found without stress, so it wasn't tried as a film."}}, "r²SCAN+rVV10_structure_of_the_polar_phase": {"cell_A": [[10.668, 0.0, 0.0], [0.0, 10.233, 0.0], [-0.001, -0.004, 10.15]], "fractional_positions": {"Sr": "0.0013 0.9916 0.9980", "Zr": "0.0171 0.0093 0.4998; 0.9868 0.2410 0.2465; 0.9868 0.2435 0.7517; 0.0161 0.5132 0.0032; 0.0180 0.5029 0.4965; 0.9863 0.7405 0.2560; 0.9912 0.7325 0.7309; 0.2335 0.0097 0.2509; 0.2356 0.0098 0.7512; 0.2611 0.2397 0.9982; 0.2656 0.2408 0.4997; 0.2364 0.5092 0.2489; 0.2362 0.5067 0.7521; 0.2696 0.7446 0.0009; 0.2702 0.7449 0.5011; 0.5154 0.0113 0.9999; 0.5175 0.0107 0.4988; 0.4832 0.2432 0.2492; 0.4851 0.2425 0.7492; 0.5107 0.5049 0.0010; 0.5160 0.5077 0.5021; 0.4847 0.7432 0.2519; 0.4867 0.7437 0.7498; 0.7371 0.0139 0.2457; 0.7369 0.0122 0.7458; 0.7637 0.2460 0.0008; 0.7683 0.2427 0.4995; 0.7353 0.5058 0.2542; 0.7363 0.5090 0.7530; 0.7474 0.7385 0.0117; 0.7640 0.7446 0.5020", "O": "0.1382 0.1474 0.1302; 0.1150 0.1441 0.3764; 0.1367 0.1409 0.6225; 0.1237 0.1573 0.8689; 0.0676 0.4126 0.1782; 0.1843 0.4072 0.4269; 0.0697 0.4098 0.6761; 0.1845 0.4155 0.9317; 0.1372 0.6468 0.1250; 0.1158 0.6408 0.3761; 0.1383 0.6426 0.6231; 0.1087 0.6479 0.8738; 0.0761 0.9030 0.2066; 0.1884 0.9132 0.4421; 0.0638 0.9109 0.6902; 0.1955 0.9022 0.9220; 0.3865 0.1075 0.1239; 0.3660 0.1088 0.3754; 0.3882 0.1090 0.6247; 0.3665 0.1068 0.8750; 0.3190 0.3441 0.1783; 0.4342 0.3425 0.4296; 0.3184 0.3432 0.6783; 0.4319 0.3417 0.9265; 0.3873 0.6077 0.1271; 0.3650 0.6091 0.3758; 0.3883 0.6083 0.6261; 0.3629 0.6099 0.8754; 0.3242 0.8447 0.1784; 0.4359 0.8440 0.4277; 0.3216 0.8426 0.6786; 0.4443 0.8411 0.9294; 0.6320 0.1447 0.1234; 0.6165 0.1426 0.3725; 0.6368 0.1456 0.6228; 0.6114 0.1413 0.8738; 0.5681 0.4068 0.1777; 0.6827 0.4078 0.4290; 0.5700 0.4109 0.6816; 0.6834 0.4145 0.9298; 0.6316 0.6395 0.1323; 0.6132 0.6436 0.3802; 0.6394 0.6435 0.6303; 0.6098 0.6415 0.8799; 0.5784 0.9024 0.1707; 0.6859 0.9086 0.4243; 0.5716 0.9089 0.6756; 0.7039 0.9112 0.9259; 0.8736 0.1214 0.1307; 0.8677 0.1054 0.3765; 0.8882 0.1100 0.6239; 0.8549 0.1260 0.8666; 0.8202 0.3501 0.1761; 0.9330 0.3420 0.4244; 0.8178 0.3468 0.6736; 0.9291 0.3578 0.9214; 0.8821 0.6111 0.1243; 0.8624 0.6095 0.3760; 0.8870 0.6024 0.6229; 0.8646 0.6460 0.8755; 0.8318 0.8521 0.1622; 0.9356 0.8371 0.4372; 0.8233 0.8441 0.6805"}}, "notes_on_the_results": {"doubts": ["The cell that is listed as tetragonal is so only on average. It has distorted with the cell's own period, and only 63% of the Hf and Zr that could have eight bonds keep them. An undistorted tetragonal phase would lie higher.", "In r²SCAN, the tetragonal phase relaxed to a structure nearer to the polar phase. It ended 0.11 Å rms from the pure polar phase, with 0 atoms over 0.7 Å from its sites, and 8% of the way to another variant of it."]}, "run_times": ["one phase's search with PET-MAD, and its r²SCAN+rVV10 relaxations in our DFT code, 5 runs (95 atoms): 446 to 1,224 s each on 4 vCPUs (AMD EPYC).", "one phase's search with PET-MAD, and its r²SCAN+rVV10 relaxations in our DFT code, 5 runs (95 atoms): 501 to 1,736 s each on 8 vCPUs (AMD EPYC, Intel Xeon).", "tighter r²SCAN+rVV10 relaxations of the phases in our DFT code, 6 runs (95 atoms): 72 to 176 s each on 8 vCPUs (AMD EPYC, Intel Xeon).", "one phase's r²SCAN+rVV10 relaxations in our DFT code as a clamped film, with starts and steps from PET-MAD, 5 runs (95 atoms): 138 to 815 s each on 8 vCPUs (AMD EPYC, Intel Xeon).", "r²SCAN+rVV10 single points in our DFT code, with a search for lower electronic states and Bader charges (95 atoms): 1,251 s on 8 vCPUs (AMD EPYC).", "the phases, bands and saddle relaxed again in r²SCAN, in our DFT code, with steps from PET-MAD (95 atoms): 7,300 s on 8 vCPUs (Intel Xeon).", "tighter r²SCAN relaxations of the phases in our DFT code (95 atoms): 406 s on 8 vCPUs (Intel Xeon).", "r²SCAN single points in our DFT code, with a search for lower electronic states (95 atoms): 1,415 s on 8 vCPUs (Intel Xeon).", "the phases, bands and saddle relaxed again in PBEsol, in our DFT code, with steps from PET-MAD (95 atoms): 3,090 s on 8 vCPUs (AMD EPYC).", "tighter PBEsol relaxations of the phases in our DFT code (95 atoms): 450 s on 8 vCPUs (Intel Xeon).", "PBEsol single points in our DFT code, with a search for lower electronic states (95 atoms): 402 s on 8 vCPUs (Intel Xeon).", "the phases, bands and saddle relaxed again in LDA, in our DFT code, with steps from PET-MAD (95 atoms): 4,475 s on 8 vCPUs (Intel Xeon).", "tighter LDA relaxations of the phases in our DFT code (95 atoms): 308 s on 8 vCPUs (Intel Xeon).", "LDA single points in our DFT code, with a search for lower electronic states (95 atoms): 686 s on 8 vCPUs (Intel Xeon).", "HSE06 single points in our DFT code, with a search for lower electronic states (95 atoms): 4,487 s on 16 vCPUs (Intel Xeon)."]}